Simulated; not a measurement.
{"formula": "BaPd5As3", "space_group": "Cmcm", "property": "orbital make-up of the electronic states", "method": {"name": "r²SCAN, with Löwdin's projections of the states", "program": "our DFT code", "known_error": "In our tests on 61 crystals, our DFT code and VASP agreed within 0.05 eV on a centre and 1 point on a share nine times in ten, but another choice of orbitals often changes a share by 10 to 60% of itself, and typically moves a centre by 0.1 eV, or by 0.3 for an early metal's d and 0.7 for a metal's p."}, "notes": ["Our DFT code projects the states on free atoms' orbitals, made orthogonal by Löwdin's method, and our own script averages over energy, so counts and shares are approximate.", "A shell's centre is the mean energy of the middle 80% of its filled states, over all its element's atoms, and its marks are the means around their 10% and 90% points. Its count includes its share of the bonds, so a formally empty shell has one too.", "Energies are from the Fermi level, and states are counted down to −12 eV, or −17 for Ba 5p, As 4s and As 4p. A shell may have gaps between its marks, so its centre is a mean and needn't be a level. Weight in a distant band can pull a mark far out, and the centre too.", "Densities of states are of both spins, and are converged to about 5%, except beside narrow peaks and in dips. Those at the Fermi level are averaged over about 0.1 eV, so beside a steep edge they take in its tail.", "The rest of the states lies in shells that aren't named, such as most elements' outer s, or in no orbital, as between the atoms. Most metals' empty p shells aren't projected on, so their neighbours' counts and shares take in part of that weight.", "The empty d shell of Ba is projected on for the shares, and not for the counts.", "The d shell of Ba is wide enough to take in part of the neighbours' states, so its weight at the Fermi level can be too high.", "These states are calculated without spin–orbit coupling, which would split Ba 5p."], "values": {"filled_shells": {"Ba 5p": {"electrons_per_atom": 6.0, "centre_eV": -13.88, "lower_mark_eV": -14.2, "upper_mark_eV": -13.0}, "Pd 4d": {"electrons_per_atom": 9.3, "centre_eV": -3.3, "lower_mark_eV": -5.4, "upper_mark_eV": -1.6}, "As 4s": {"electrons_per_atom": 1.7, "centre_eV": -11.69, "lower_mark_eV": -12.9, "upper_mark_eV": -5.2}, "As 4p": {"electrons_per_atom": 3.7, "centre_eV": -4.08, "lower_mark_eV": -6.3, "upper_mark_eV": -0.8}}, "states_at_the_fermi_level_per_eV_per_atom": 0.39, "mean_states_per_eV_per_atom_in_ranges_from_the_fermi_level": {"−1.5 to 0 eV": 0.5, "−0.3 to 0 eV": 0.46, "0 to 0.3 eV": 0.43, "0 to 1.5 eV": 0.42}, "shares_at_the_fermi_level_percent": {"Pd 4d": 43, "As 4p": 39, "Ba 5d": 8, "As 4s": 3, "the rest": 7}, "states_at_the_fermi_level_per_eV_per_atom_of_its_element": {"Ba 5d": 0.29, "Pd 4d": 0.3, "As 4s": 0.029, "As 4p": 0.45}}, "structure": {"cell": {"a": 4.001, "b": 13.169, "c": 12.966}, "sites": [["Ba", "4c", 0, 0.1542, 0.25], ["Pd", "4a", 0, 0, 0], ["Pd", "8f", 0, 0.2016, 0.5675], ["Pd", "8f", 0, 0.4412, 0.1453], ["As", "4c", 0, 0.8766, 0.25], ["As", "8f", 0, 0.3835, 0.5399]], "relaxed_in": "r²SCAN", "starting_structure": "a calculated one from the Alexandria database"}, "ground_state": {"method": "r²SCAN", "program": "our DFT code", "energy_above_hull_meV_per_atom": 0, "magnetic_order": "none"}, "notes_on_the_results": {"notes": ["Within 1.5 eV of the Fermi level the density of states, per eV and atom and averaged over about 0.1 eV, is highest (0.99) at the lower end of that range. Within 1.5 eV of the Fermi level it is lowest (0.33) at +1.15 eV."]}, "run_times": {"this_property": ["Our DFT code, r²SCAN single point with density of states, 2 runs (18 atoms, 243 k-points, 1,445-point k-mesh for the density of states): 72 s to 3.2 min each on 16 vCPUs.", "Of these, the runs added for the analysis of the shells (methods run: r²SCAN) used 52 vCPU-minutes.", "Of these, the runs added for the analysis of the Fermi level (methods run: r²SCAN) used 19 vCPU-minutes.", "A calculation may also rest on runs that weren't added for it."]}}